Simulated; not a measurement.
{"formula": "La5Co19", "space_group": "R-3m", "property": "relaxed structure and formation energy", "method": {"name": "r²SCAN", "program": "dft", "known_error": "On magnetic metals in our tests, it missed measured formation enthalpies by 0.08 eV per atom and volumes by 2% on average. Its competing phases and elements may have used any of our builds. Put on one zero, their energies agreed within 0.13 meV per atom in nine of ten, but about one magnetic run in fifty ended in another state."}, "notes": ["The hull is built from a list of measured and predicted phases of these elements, in the same method. Most of those were relaxed by a learned potential and then loosely by DFT, which in a few left the potential's cell as it was.", "In our tests the cohesive energies of 22 transition metals missed by 0.4 eV per atom on average, and a compound carries its elements' errors in proportion.", "The states at the Fermi level are averaged over about 0.1 eV.", "A label such as La1 counts that element's sites, in the structure's order.", "The formation energy is relative to double hcp La and ferromagnetic fcc Co (lower in r²SCAN than its usual form).", "Our list of phases has no other structure of this formula, so none was compared.", "r²SCAN puts the magnetic metals Cr, Fe and Co too low in energy beside many of their compounds, so one that has been made can seem unstable, most of all where that element is among its competing phases. In our tests, the formation energies of CoSb, Co₂P, Zr₂Co, HfCo₂, FeGe, FeSi and Cr₃Si lay about 0.1 to 0.2 eV per atom above measured ones, but those of Pt's alloys with Cr or Fe (CrPt₃, FePt, FePt₃ and Fe₃Pt) lay about as far below.", "r²SCAN can give a metal moments that are too large, or that the real one lacks, and can choose the wrong order."], "structure": {"cell": {"a": 5.159, "c": 47.582}, "sites": [["La", "3a", 0, 0, 0], ["La", "6c", 0, 0, 0.0789], ["La", "6c", 0, 0, 0.1543], ["Co", "3b", 0, 0, 0.5], ["Co", "6c", 0, 0, 0.2489], ["Co", "6c", 0, 0, 0.3312], ["Co", "6c", 0, 0, 0.4116], ["Co", "18h", 0.1569, 0.8431, 0.4543], ["Co", "18h", 0.1664, 0.8336, 0.293]], "relaxed_in": "r²SCAN", "before_relaxation": {"source": "a guess, made by putting other elements into another crystal's structure, and relaxing or resizing it with learned potentials", "space_group": "R-3m", "cell": {"a": 5.085, "c": 48.578}, "sites": [["La", "3a", 0, 0, 0], ["La", "6c", 0, 0, 0.0798], ["La", "6c", 0, 0, 0.154], ["Co", "3b", 0, 0, 0.5], ["Co", "6c", 0, 0, 0.2483], ["Co", "6c", 0, 0, 0.3363], ["Co", "6c", 0, 0, 0.4107], ["Co", "18h", 0.1574, 0.8426, 0.4548], ["Co", "18h", 0.1594, 0.8406, 0.2929]]}}, "values": {"formation_energy_eV_per_atom": 0.058, "energy_above_hull_meV_per_atom": 88, "cohesive_energy_eV_per_atom": 4.5, "band_gap_eV": 0.0, "states_at_fermi_level_per_eV_per_atom": 1.0, "unenhanced_sommerfeld_coefficient_mJ_per_K2_per_mol_of_atoms": 2.36, "density_g_per_cm3": 8.24, "volume_Å3_per_atom": 15.23, "magnetic_order": "ferromagnetic", "kind_of_order_is_decided_in_this_method": true, "net_moment_μB_per_formula_unit": 26.88, "dimensions_of_bonding": 3, "is_polar": false, "nearest_neighbours_Å": {"Co–Co": 2.34, "La–Co": 2.98}, "neighbours": {"La1 and La2": "18 Co at 2.98 to 3.27 Å and 2 La at 3.59 to 3.76 Å", "La3": "12 Co (6 at 3.03, 3 at 3.04 and 3 at 3.18 Å) and 4 La (3 at 3.20 and 1 at 3.59 Å)", "Co1": "6 Co at 2.59 Å and 6 La at 3.04 Å [icosahedron]", "Co2 and Co3": "9 Co (6 at 2.35 to 2.57 and 3 at 2.99 Å) and 3 La at 2.98 to 2.99 Å", "Co4": "9 Co (3 at 2.34, 3 at 2.47 and 3 at 2.99 Å) and 3 La at 2.98 Å", "Co5": "7 Co at 2.35 to 2.73 Å and 5 La (2 at 3.03, 1 at 3.18 and 2 at 3.27 Å) [icosahedron]", "Co6": "8 Co at 2.34 to 2.58 Å and 4 La (2 at 3.17 and 2 at 3.21 Å) [icosahedron]"}, "lowest_mixture_of_other_formulas": [{"formula": "LaCo3", "space_group": "R-3m", "share_of_atoms": 0.767, "formation_energy_eV_per_atom": -0.036, "structure_is_from": "Alexandria"}, {"formula": "LaCo13", "space_group": "Fm-3c", "share_of_atoms": 0.233, "formation_energy_eV_per_atom": -0.012, "structure_is_from": "the Materials Project"}], "energy_above_that_mixture_meV_per_atom": 88}, "notes_on_the_results": {"notes": ["DFT reaches this structure both by itself and after a learned potential has taken the relaxation's first steps. No distortion of lower symmetry was looked for, except any that an order of spins or orbitals brings, so the crystal may be unstable against one."]}, "run_times": {"relaxation_and_ground_state": ["The learned potential PET-OMat, first guess at the structure, which DFT may not use (24 atoms): 15 s on 4 vCPUs (AMD EPYC).", "r²SCAN single point, 2 runs (24 atoms, 49 k-points, spin-polarised): 2.3 to 2.8 min each on 4 vCPUs (Intel Xeon).", "r²SCAN single point, 15 runs (spin-polarised, light settings): from 71 s (24 atoms, 98 k-points) to 47 min (48 atoms, 49 k-points) on 16 vCPUs (Intel Xeon), summing to 3.0 h.", "r²SCAN relaxation, 9 runs (spin-polarised): from 33 s (24 atoms, 49 k-points, 7 steps) to 44 min (24 atoms, 98 k-points, 19 steps) on 16 vCPUs (Intel Xeon), summing to 56 min.", "r²SCAN single point (24 atoms, 98 k-points, light settings): 21 s on 4 vCPUs (Intel Xeon).", "r²SCAN single point, 30 runs (spin-polarised): from 19 s (24 atoms, 98 k-points, light settings) to 3.0 min (48 atoms, 72 k-points, light settings) on 16 vCPUs, summing to 30 min.", "r²SCAN single point with band energies (24 atoms, 338 k-points, bands at 88 k-points, spin-polarised): 2.6 min on 16 vCPUs (Intel Xeon).", "Together these used 72 vCPU-hours."]}}